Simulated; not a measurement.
{"formula": "KAlSiO4", "space_group": "P6_3", "property": "Pockels effect", "method": {"name": "r²SCAN perturbation theory for χ⁽²⁾, the Raman tensors, the Born charges and the vibrations at Γ, in a clamped cell at 0 K and at low optical frequency", "program": "The DFT code, with our own scripts for combining those by Veithen, Gonze and Ghosez's formula", "known_error": "In our tests on ten bulk crystals with gaps over 1.5 eV in r²SCAN, a main entry was typically 16% from the measured one and 0.6 to 1.3 times it, but three or four times off against films of AlN and GaN, and other entries were rougher."}, "notes": ["r is in Voigt's notation, with x along a and z along c. Symmetry gives the entries that aren't listed, and all change sign in the inverted crystal.", "Each largest value is over all polarisations of the light and directions of the field. The field's sense, which isn't given, is the one that makes r positive, and its parts' signs follow that.", "A field E changes the refractive index n by −n³rE/2.", "The remaining notes are on the crystal's structure and ground state.", "The gap in r²SCAN is typically 20 to 30% too narrow, by our tests."], "structure": {"cell": {"a": 5.147, "c": 8.777}, "sites": [["K", "2a", 0, 0, 0], ["Al", "2b", "1/3", "2/3", 0.1929], ["Si", "2b", "1/3", "2/3", 0.8108], ["O", "2b", "1/3", "2/3", 0.9951], ["O", "6c", 0.0149, 0.6239, 0.7527]], "relaxed_in": "r²SCAN", "starting_structure": "a calculated one from the Materials Project"}, "values": {"largest_r_pm_per_V": 0.88, "largest_n3r_pm_per_V": 3.16, "largest_n3r_over_the_permittivity_along_the_field_pm_per_V": 0.49, "of_the_largest_r": {"light_polarised": "along c", "field": "along c", "electrons_part_pm_per_V": 0.25, "ions_part_pm_per_V": 0.63, "clamped_permittivity_along_the_field": 6.41, "vibrations_that_give_most": [{"frequency_cm-1": 113, "part_pm_per_V": 0.43, "kinetic_energy": "75% on K and 15% on O"}, {"frequency_cm-1": 345, "part_pm_per_V": 0.26, "kinetic_energy": "94% on O"}, {"frequency_cm-1": 1041, "part_pm_per_V": -0.12, "kinetic_energy": "88% on O"}]}, "r_pm_per_V": {"r33": -0.88, "r41": 0.22, "r13": 0.03, "r51": -0.02}, "electrons_parts_pm_per_V": {"r33": -0.25, "r41": 0.0, "r13": 0.15, "r51": 0.15}, "ions_parts_pm_per_V": {"r33": -0.63, "r41": 0.22, "r13": -0.12, "r51": -0.17}, "refractive_indices_for_light_polarised": {"across c": 1.537, "along c": 1.533}}, "measured": ["The measured refractive index is 1.542, for light polarised in the basal plane, on hydrothermally grown crystals (Kopp et al., American Mineralogist, 1961).", "An index that is measured with visible or near-infrared light lies above its long-wavelength limit, and the more so the nearer the light is to the gap.", "Measured: refractive index 1.542 (kalsilite, hexagonal, at 589 nm, in the basal plane).", "Measured: refractive index 1.533 (kalsilite, at 589 nm, along c, natural crystal, about 95% K end-member).", "Measured: refractive index 1.537 (kalsilite, at 589 nm, in the basal plane).", "Measured: refractive index 1.537 (kalsilite, at 589 nm, along c, natural mineral, 2.1% Na2O, 1.6% Fe2O3).", "Measured: refractive index 1.54 (kalsilite, at 589 nm, in the basal plane)."], "ground_state": {"method": "r²SCAN", "program": "dft", "energy_above_hull_meV_per_atom": 0, "magnetic_order": "none"}, "notes_on_the_results": {"notes": ["The electrons' response keeps r²SCAN's own gap, which is about 5.3 eV on its k-mesh, though a mesh can miss the band edges. The cell is clamped, as above its acoustic resonances, so the part that a piezoelectric strain adds is left out.", "The product n³r is largest for about the same light and field as r.", "The ratio of n³r to the clamped permittivity along the field is largest for about the same light and field as r."]}, "run_times": {"this_property": ["r²SCAN DFPT Raman tensors and χ⁽²⁾ with their ground state (14 atoms, 18 k-points, 48-point k-mesh for the density and further k-points of its own for the field's response): 21 s on 16 vCPUs (AMD EPYC).", "r²SCAN DFPT Γ-point phonons, permittivity and Born charges with their ground state (14 atoms, 75 k-points, further k-points of its own for the field's response): 18 s on 16 vCPUs (AMD EPYC).", "Together these used 10 vCPU-minutes."]}}